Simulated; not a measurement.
{"material": "amorphous SiO₂/largely crystalline HfO₂ with an oxide layer of V", "family": "dipole layers between amorphous silica and largely crystalline hafnia", "design": {"dopant": "V", "codopant": null, "share": 50}, "added_cations_1e14_per_cm2": {"V": 7.26}, "method": "Learned potentials made this structure. NEP89 quenched the two films, and PET-MAD relaxed them, and then, with every mass set to 25 u, melted the middle of the stack at 5000 K, held it at 3200 K for 4.5 ps, cooled it to 1400 K in 9 ps and then to 100 K, and relaxed it. r²SCAN at 500 eV (PAW, Γ point, dipole correction) then relaxed it for up to 12 steps, towards 0.12 eV/Å. Atoms tagged 0 stayed where the potentials put them, and those tagged 2 moved as one body. The undoped stacks' and crystalline oxides' values were calculated beforehand in the DFT code, with the same PAW files. A threshold shift is the vacuum step of a blank, which is the same stack with a layer of HfO₂, less this stack's.", "check_against_measurements": "This method missed its check: for six elements, differences between mean shifts were 0.32 V off, where 0.25 was allowed and predicting no change gives 0.44. That supports a large change's direction, and not its size. The other quantities are unchecked. No measured shift was compared for V.", "limits": "There is no silicon channel, gate metal or fixed charge, and the layer was put at the interface by hand. The potentials have no explicit long-range electrostatics. PET-MAD's energies favour large dipoles more than r²SCAN's do, so it probably exaggerates differences between layers. The slab's free faces can set its gap. The melt's height is fixed by an assumed volume for each oxide, which the added thickness mostly repeats.", "note": "This is one small glass. Its step scatters from glass to glass by 0.6 to 1.2 V, depending on the layer, so only the mean of many is a prediction. A state's shares are as the DFT code divides it among the atoms, and another division would give other shares.", "zero_of_the_shifts": "The blank only adds HfO₂ to HfO₂, which should shift nothing, yet its vacuum step lies 0.26 ± 0.05 V from that of the stack with no layer, for an unknown cause. So the zero of these shifts is unsure by about that much, and those from the blank were mostly more negative than the measured ones.", "threshold_shift_of_all_cells_V": {"mean": -0.254, "standard_error": 0.067, "cells": 125, "mean_from_the_stack_with_no_layer": 0.003}, "r2SCAN": {"vacuum_step_hafnia_less_silica_eV": 0.472, "slab_gap_eV": 0.921, "highest_filled_state_shares": {"Si": 0.0, "O": 0.92, "Hf": 0.06, "V": 0.03}, "lowest_empty_state_shares": {"Si": 0.02, "O": 0.22, "Hf": 0.0, "V": 0.76}, "threshold_shift_V": -1.876, "largest_force_left_eV_per_angstrom": 0.077, "dopants": {"V": {"effective_coordination_number": 3.69, "oxygen_bond_angstrom": 1.705, "share_of_its_oxygens_on_Si": 0.29, "share_of_its_oxygens_on_Hf": 0.43}}, "Si_O_Si_bridges": 44, "oxygens_on_one_Si": 8, "O_O_bonds": 0}, "structure_from_the_learned_potentials": {"cell_angstrom": [10.5, 10.5, 30.0], "elements": "Si O Si O O Si Si O Si O O O O Si O Si O O O O Si O Si O O Si Si Si O O O O Si O O Si O O O Si O O O Si O Si O O O O O O O Si Si O O O O O O O Si Si Si O Si O O Si O O O Hf O O O Hf Hf O Hf O O O O O O O O O O Hf O O O Hf O O O Hf O O O O O Hf O O O Hf O Hf O Hf Hf O Hf O O O O O Hf Hf O Hf Hf O O O Hf O Hf Hf O O Hf O O O Hf O Hf Hf V V V V O O O O V O V O O V O O O O O O O O O O O O O V", "tags": "0000110001101111111110100001111010101101010011010100110011100000000011001221112122121221222111111121221122212212212212111222111122122112212221111111111111111111111111111111", "positions_angstrom": [[4.75, 7.036, 8.657], [2.42, 5.132, 5.911], [0.911, 1.338, 6.176], [9.968, 1.146, 5.407], [8.159, 9.579, 11.306], [7.197, 5.528, 9.28], [4.015, 5.354, 6.289], [6.361, 6.863, 8.867], [9.177, 10.267, 5.84], [10.238, 8.392, 9.843], [6.054, 0.502, 11.765], [8.077, 5.046, 8.01], [10.221, 2.05, 15.652], [4.488, 0.379, 11.112], [6.005, 4.688, 10.043], [9.777, 8.772, 13.986], [2.313, 4.696, 10.668], [9.027, 7.24, 11.945], [4.627, 0.671, 9.526], [2.244, 8.525, 9.534], [1.258, 4.574, 9.432], [4.184, 5.686, 7.898], [3.188, 8.135, 10.795], [8.884, 2.545, 8.122], [4.571, 6.675, 5.501], [6.017, 2.934, 6.264], [1.333, 4.062, 6.505], [6.994, 1.859, 11.261], [2.511, 7.15, 11.864], [9.274, 0.898, 20.528], [3.875, 9.433, 11.427], [9.097, 10.41, 7.48], [10.019, 2.304, 10.933], [2.568, 8.235, 5.52], [2.675, 3.142, 13.457], [8.727, 3.839, 7.149], [10.423, 9.203, 12.53], [7.057, 1.485, 9.696], [7.56, 3.459, 6.059], [8.422, 5.759, 11.955], [10.188, 4.301, 6.512], [8.507, 2.349, 11.619], [1.618, 2.688, 5.67], [0.97, 7.788, 8.873], [0.922, 6.149, 9.061], [9.501, 8.643, 11.265], [4.386, 8.223, 7.597], [0.563, 1.99, 12.12], [6.209, 0.022, 7.516], [9.917, 0.997, 9.952], [0.701, 8.116, 7.338], [10.209, 9.089, 5.32], [0.063, 3.616, 10.084], [2.76, 5.526, 11.993], [6.171, 10.5, 5.886], [0.667, 1.459, 7.776], [8.403, 5.483, 10.368], [4.316, 5.094, 12.204], [4.291, 7.174, 10.156], [5.818, 1.536, 5.425], [7.659, 10.104, 5.31], [1.819, 3.884, 8.026], [4.148, 8.184, 5.974], [5.887, 1.155, 8.626], [1.2, 8.951, 6.034], [4.926, 4.071, 5.872], [9.696, 1.158, 8.366], [5.078, 9.391, 5.385], [5.984, 2.969, 11.875], [5.755, 4.575, 11.656], [1.77, 10.483, 6.046], [5.759, 2.565, 7.835], [1.721, 5.356, 13.265], [4.267, 2.504, 24.266], [0.267, 9.508, 22.677], [10.016, 9.858, 15.162], [0.19, 4.793, 15.482], [2.566, 0.749, 19.26], [6.933, 7.754, 23.163], [6.376, 9.572, 19.054], [4.269, 6.003, 24.264], [3.124, 0.755, 24.687], [6.756, 2.442, 19.034], [5.566, 7.753, 24.635], [0.952, 6.852, 18.819], [0.269, 6.006, 22.677], [5.517, 9.507, 22.679], [2.227, 2.954, 16.085], [0.314, 4.254, 24.632], [8.043, 2.504, 22.874], [8.045, 6.005, 22.872], [2.567, 7.896, 19.37], [6.548, 7.772, 20.975], [6.621, 0.712, 21.024], [4.688, 7.449, 18.66], [5.063, 6.166, 20.567], [8.933, 6.076, 18.985], [8.897, 9.366, 19.103], [8.373, 4.255, 24.685], [10.462, 6.184, 20.367], [5.514, 2.506, 22.678], [3.125, 7.756, 24.686], [0.829, 2.028, 18.734], [1.344, 7.82, 21.073], [0.264, 2.504, 22.674], [9.518, 2.504, 24.262], [3.122, 4.255, 24.69], [4.695, 1.745, 15.209], [5.564, 4.254, 24.635], [9.521, 9.504, 24.265], [4.082, 0.835, 20.736], [9.518, 6.004, 24.262], [0.317, 0.756, 24.634], [7.737, 7.664, 19.275], [1.682, 4.255, 23.161], [2.795, 9.506, 22.875], [0.041, 2.431, 20.587], [5.517, 6.004, 22.678], [2.818, 0.645, 17.056], [3.232, 5.868, 19.561], [7.645, 1.182, 14.83], [8.375, 0.757, 24.69], [4.269, 9.505, 24.264], [6.932, 0.755, 23.164], [6.801, 4.041, 21.088], [0.355, 3.361, 17.192], [5.086, 9.538, 20.614], [9.518, 4.172, 20.553], [2.792, 2.506, 22.876], [2.796, 6.004, 22.875], [5.33, 2.52, 20.567], [5.565, 0.756, 24.636], [1.681, 0.754, 23.16], [10.381, 9.455, 20.536], [9.078, 3.566, 17.867], [8.044, 9.505, 22.881], [1.684, 7.755, 23.161], [1.394, 0.84, 21.027], [8.375, 7.752, 24.689], [0.316, 7.756, 24.633], [6.931, 4.255, 23.161], [9.291, 7.72, 20.867], [7.709, 0.572, 19.235], [7.857, 4.315, 19.322], [6.924, 9.265, 12.675], [9.134, 0.802, 15.743], [5.998, 0.576, 15.2], [2.962, 1.547, 15.702], [6.154, 8.001, 12.175], [3.442, 1.419, 11.711], [5.956, 10.372, 16.662], [1.697, 4.417, 18.279], [2.76, 4.204, 19.609], [1.276, 9.589, 19.123], [2.162, 1.778, 12.873], [5.738, 9.906, 14.001], [8.14, 8.754, 13.855], [5.404, 8.472, 17.44], [3.593, 2.679, 19.107], [6.961, 7.757, 17.323], [8.635, 0.724, 17.296], [4.28, 4.239, 20.868], [2.17, 0.728, 14.271], [9.463, 4.981, 12.972], [10.378, 7.301, 14.419], [1.56, 4.082, 20.913], [4.53, 8.208, 16.131], [3.935, 7.892, 21.005], [6.927, 5.376, 12.469], [6.476, 5.782, 19.195], [3.745, 9.64, 18.954], [0.201, 5.613, 14.074]]}, "structure_after_r2SCAN": {"cell_angstrom": [10.5, 10.5, 30.0], "elements": "Si O Si O O Si Si O Si O O O O Si O Si O O O O Si O Si O O Si Si Si O O O O Si O O Si O O O Si O O O Si O Si O O O O O O O Si Si O O O O O O O Si Si Si O Si O O Si O O O Hf O O O Hf Hf O Hf O O O O O O O O O O Hf O O O Hf O O O Hf O O O O O Hf O O O Hf O Hf O Hf Hf O Hf O O O O O Hf Hf O Hf Hf O O O Hf O Hf Hf O O Hf O O O Hf O Hf Hf V V V V O O O O V O V O O V O O O O O O O O O O O O O V", "tags": "0000110001101111111110100001111010101101010011010100110011100000000011001221112122121221222111111121221122212212212212111222111122122112212221111111111111111111111111111111", "positions_angstrom": [[4.75, 7.036, 8.657], [2.42, 5.132, 5.911], [0.911, 1.338, 6.176], [9.968, 1.146, 5.407], [8.233, 9.644, 11.352], [7.214, 5.535, 9.289], [4.015, 5.354, 6.289], [6.361, 6.863, 8.867], [9.177, 10.267, 5.84], [10.236, 8.395, 9.822], [6.066, 0.522, 11.736], [8.077, 5.046, 8.01], [10.716, 2.049, 15.691], [4.511, 0.389, 11.101], [6.023, 4.693, 10.04], [9.944, 8.799, 13.976], [2.353, 4.717, 10.643], [9.011, 7.268, 11.913], [4.634, 0.642, 9.504], [2.247, 8.532, 9.518], [1.271, 4.577, 9.44], [4.184, 5.686, 7.898], [3.19, 8.162, 10.79], [8.884, 2.545, 8.122], [4.571, 6.675, 5.501], [6.017, 2.934, 6.264], [1.333, 4.062, 6.505], [7.015, 1.873, 11.253], [2.519, 7.159, 11.837], [9.761, 0.928, 20.557], [3.871, 9.456, 11.432], [9.097, 10.41, 7.48], [10.062, 2.288, 10.958], [2.568, 8.235, 5.52], [2.771, 3.228, 13.348], [8.727, 3.839, 7.149], [10.538, 9.165, 12.478], [7.062, 1.5, 9.683], [7.56, 3.459, 6.059], [8.449, 5.778, 11.958], [10.188, 4.301, 6.512], [8.535, 2.34, 11.609], [1.618, 2.688, 5.67], [0.97, 7.788, 8.873], [0.925, 6.148, 9.051], [9.536, 8.661, 11.264], [4.386, 8.223, 7.597], [0.606, 1.965, 12.144], [6.209, 0.022, 7.516], [9.942, 1.0, 9.946], [0.701, 8.116, 7.338], [10.209, 9.089, 5.32], [0.094, 3.612, 10.105], [2.792, 5.542, 11.977], [6.171, 10.5, 5.886], [0.667, 1.459, 7.776], [8.428, 5.476, 10.368], [4.35, 5.132, 12.184], [4.31, 7.216, 10.153], [5.818, 1.536, 5.425], [7.659, 10.104, 5.31], [1.819, 3.884, 8.026], [4.148, 8.184, 5.974], [5.887, 1.155, 8.626], [1.2, 8.951, 6.034], [4.926, 4.071, 5.872], [9.696, 1.158, 8.366], [5.078, 9.391, 5.385], [6.027, 2.994, 11.88], [5.784, 4.596, 11.659], [1.77, 10.483, 6.046], [5.759, 2.565, 7.835], [1.748, 5.365, 13.23], [4.752, 2.513, 24.291], [0.752, 9.517, 22.703], [10.309, 9.911, 15.076], [0.324, 4.81, 15.467], [3.055, 0.762, 19.287], [7.418, 7.763, 23.189], [6.844, 9.608, 19.062], [4.755, 6.012, 24.29], [3.609, 0.764, 24.713], [7.236, 2.45, 19.062], [6.051, 7.762, 24.661], [1.44, 6.862, 18.842], [0.754, 6.015, 22.703], [6.002, 9.516, 22.705], [2.628, 3.105, 16.039], [0.799, 4.263, 24.658], [8.528, 2.513, 22.9], [8.53, 6.013, 22.898], [3.051, 7.909, 19.363], [7.035, 7.79, 20.98], [7.106, 0.719, 21.049], [5.12, 7.439, 18.559], [5.566, 6.172, 20.597], [9.42, 6.089, 19.024], [9.387, 9.401, 19.134], [8.858, 4.263, 24.711], [10.956, 6.201, 20.404], [6.0, 2.514, 22.704], [3.61, 7.764, 24.712], [1.287, 2.03, 18.754], [1.833, 7.83, 21.084], [0.749, 2.512, 22.7], [10.004, 2.512, 24.288], [3.608, 4.264, 24.716], [5.076, 1.968, 15.272], [6.05, 4.262, 24.66], [10.007, 9.512, 24.291], [4.562, 0.851, 20.755], [10.003, 6.012, 24.288], [0.802, 0.764, 24.66], [8.24, 7.686, 19.293], [2.167, 4.263, 23.187], [3.28, 9.514, 22.901], [0.528, 2.442, 20.646], [6.003, 6.013, 22.703], [3.218, 0.774, 17.046], [3.731, 5.879, 19.59], [8.042, 1.367, 14.91], [8.861, 0.765, 24.715], [4.754, 9.514, 24.29], [7.417, 0.763, 23.19], [7.286, 4.067, 21.099], [0.81, 3.349, 17.282], [5.578, 9.566, 20.644], [10.01, 4.17, 20.553], [3.278, 2.514, 22.902], [3.281, 6.012, 22.901], [5.808, 2.54, 20.598], [6.05, 0.765, 24.662], [2.167, 0.763, 23.186], [10.875, 9.478, 20.57], [9.516, 3.576, 17.858], [8.529, 9.514, 22.907], [2.169, 7.763, 23.187], [1.887, 0.853, 21.042], [8.86, 7.76, 24.715], [0.801, 7.765, 24.659], [7.416, 4.263, 23.187], [9.782, 7.746, 20.879], [8.19, 0.591, 19.29], [8.332, 4.342, 19.343], [7.045, 9.347, 12.768], [9.544, 0.881, 15.759], [6.387, 0.802, 15.286], [3.349, 1.683, 15.696], [6.197, 8.105, 12.33], [3.473, 1.467, 11.644], [6.375, 10.557, 16.711], [2.146, 4.44, 18.322], [3.241, 4.229, 19.641], [1.773, 9.614, 19.152], [2.255, 1.827, 12.87], [6.033, 10.145, 14.072], [8.309, 8.809, 13.884], [5.879, 8.529, 17.462], [4.069, 2.703, 19.132], [7.466, 7.867, 17.333], [9.097, 0.736, 17.317], [4.76, 4.249, 20.897], [2.495, 0.845, 14.277], [9.484, 5.006, 12.973], [10.477, 7.31, 14.409], [2.051, 4.1, 20.942], [5.071, 8.38, 16.084], [4.435, 7.907, 20.973], [6.944, 5.422, 12.45], [6.95, 5.811, 19.195], [4.252, 9.672, 18.926], [0.255, 5.617, 14.071]]}, "run_times": ["melt and quench of 2 cells with the learned potential PET-MAD, 64 runs (172 atoms): 2,081 to 5,936 s each on 4 vCPUs (AMD EPYC, Intel Xeon).", "r²SCAN relaxation, 128 runs (172 atoms): 104 to 733 s each on 16 vCPUs (AMD EPYC, Intel Xeon).", "HSE06 single point, 4 runs (172 atoms): 557 to 805 s each on 16 vCPUs (AMD EPYC)."]}